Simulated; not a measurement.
{"formula": "CuGa6", "space_group": "Cmcm", "property": "orbital make-up of the electronic states", "method": {"name": "r²SCAN, with Löwdin's projections of the states", "program": "our DFT code", "known_error": "In our tests on 61 crystals, our DFT code and VASP agreed within 0.05 eV on a centre and 1 point on a share nine times in ten, but another choice of orbitals often changes a share by 10 to 60% of itself, and typically moves a centre by 0.1 eV, or by 0.3 for an early metal's d and 0.7 for a metal's p."}, "notes": ["Our DFT code projects the states on free atoms' orbitals, made orthogonal by Löwdin's method, and our own script averages over energy, so counts and shares are approximate.", "A shell's centre is the mean energy of the middle 80% of its filled states, over all its element's atoms, and its marks are the means around their 10% and 90% points. Its count includes its share of the bonds, so a formally empty shell has one too.", "Energies are from the Fermi level, and states are counted down to −12 eV, or −17 for Ga 4s and Ga 4p. A shell may have gaps between its marks, so its centre is a mean and needn't be a level. Weight in a distant band can pull a mark far out, and the centre too.", "Densities of states are of both spins, and are converged to about 5%, except beside narrow peaks and in dips. Those at the Fermi level are averaged over about 0.1 eV, so beside a steep edge they take in its tail.", "The rest of the states lies in shells that aren't named, such as most elements' outer s, or in no orbital, as between the atoms. Most metals' empty p shells aren't projected on, so their neighbours' counts and shares take in part of that weight."], "structure": {"cell": {"a": 7.408, "b": 8.309, "c": 7.769}, "sites": [["Cu", "4c", 0, 0.1125, 0.25], ["Ga", "8e", 0.1907, 0, 0], ["Ga", "8f", 0, 0.3238, 0.0127], ["Ga", "8g", 0.212, 0.7771, 0.25]], "relaxed_in": "r²SCAN", "starting_structure": "a calculated one from the Alexandria database"}, "values": {"filled_shells": {"Cu 3d": {"electrons_per_atom": 9.7, "centre_eV": -3.8, "lower_mark_eV": -4.7, "upper_mark_eV": -2.8}, "Ga 4s": {"electrons_per_atom": 1.1, "centre_eV": -5.88, "lower_mark_eV": -10.3, "upper_mark_eV": -1.3}, "Ga 4p": {"electrons_per_atom": 2.0, "centre_eV": -4.12, "lower_mark_eV": -9.2, "upper_mark_eV": -0.7}}, "states_at_the_fermi_level_per_eV_per_atom": 0.35, "mean_states_per_eV_per_atom_in_ranges_from_the_fermi_level": {"−1.5 to 0 eV": 0.36, "−0.3 to 0 eV": 0.35, "0 to 0.3 eV": 0.32, "0 to 1.5 eV": 0.31}, "shares_at_the_fermi_level_percent": {"Ga 4p": 71, "Ga 4s": 21, "Cu 3d": 3, "the rest": 5}, "states_at_the_fermi_level_per_eV_per_atom_of_its_element": {"Cu 3d": 0.082, "Ga 4s": 0.084, "Ga 4p": 0.29}}, "ground_state": {"method": "r²SCAN", "program": "our DFT code", "energy_above_hull_meV_per_atom": 86, "magnetic_order": "none"}, "notes_on_the_results": {"notes": ["Within 1.5 eV of the Fermi level the density of states, per eV and atom and averaged over about 0.1 eV, is highest (0.40) at −0.65 eV. Within 1.5 eV of the Fermi level it is lowest (0.26) at +0.55 eV."]}, "run_times": {"this_property": ["Our DFT code, r²SCAN single point with density of states (14 atoms, 245 k-points, 1,296-point k-mesh for the density of states): 40 s on 16 vCPUs (AMD EPYC)."]}}